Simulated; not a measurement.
{"formula": "C14H14BrNO3", "space_group": "P-1", "property": "orbital make-up of the electronic states", "method": {"name": "r²SCAN+rVV10, with Löwdin's projections of the states", "program": "our DFT code", "known_error": "In our tests on 61 crystals, our DFT code and VASP agreed within 0.05 eV on a centre and 1 point on a share nine times in ten, but another choice of orbitals often changes a share by 10 to 60% of itself, and typically moves a centre by 0.1 eV, or by 0.3 for an early metal's d and 0.7 for a metal's p."}, "notes": ["Our DFT code projects the states on free atoms' orbitals, made orthogonal by Löwdin's method, and our own script averages over energy, so counts and shares are approximate.", "A shell's centre is the mean energy of the middle 80% of its filled states, over all its element's atoms, and its marks are the means around their 10% and 90% points. Its count includes its share of the bonds, so a formally empty shell has one too.", "Energies are from the valence-band top, and states are counted down to −12 eV. A shell may have gaps between its marks, so its centre is a mean and needn't be a level. Weight in a distant band can pull a mark far out, and the centre too.", "The shares of the highest filled and the lowest empty state are means over any states that are degenerate with them. Those within 0.3 eV can differ, since a flatter band nearby can outweigh that state.", "The rest of the states lies in shells that aren't named, such as most elements' outer s, or in no orbital, as between the atoms.", "These states are calculated without spin–orbit coupling, which would split Br 4p.", "The remaining notes are on the crystal's structure and ground state.", "In a crystal of molecules, the gap in r²SCAN+rVV10 was typically 35 to 45% narrower than by G₀W₀ in our tests."], "caution": "Some of these results are doubtful; see the notes after them.", "structure": {"cell": {"a": 6.343, "b": 9.164, "c": 11.586, "alpha": 104.51, "beta": 100.18, "gamma": 94.72}, "sites": [["C", "2i", -0.0154, 0.0048, 0.277], ["C", "2i", 0.0767, 0.2334, 0.4582], ["C", "2i", 0.0858, 0.8494, 0.6564], ["C", "2i", 0.1485, 0.7369, 0.7314], ["C", "2i", 0.2172, 0.5562, 0.912], ["C", "2i", 0.2379, 0.7145, 0.9418], ["C", "2i", 0.2522, 0.4861, 0.0054], ["C", "2i", 0.2611, 0.2476, 0.053], ["C", "2i", 0.2952, 0.7992, 0.065], ["C", "2i", 0.3078, 0.5669, 0.1287], ["C", "2i", 0.3283, 0.7263, 0.1557], ["C", "2i", 0.3205, 0.3286, 0.1789], ["C", "2i", 0.3439, 0.483, 0.2178], ["C", "2i", 0.4071, 0.5635, 0.3497], ["H", "2i", 0.0258, 0.3379, 0.5068], ["H", "2i", 0.0389, 0.9396, 0.341], ["H", "2i", 0.1094, 0.1586, 0.5173], ["H", "2i", 0.1408, 0.0673, 0.7963], ["H", "2i", 0.1218, 0.0333, 0.2374], ["H", "2i", 0.1752, 0.488, 0.8188], ["H", "2i", 0.228, 0.264, 0.4314], ["H", "2i", 0.2033, 0.9102, 0.8902], ["H", "2i", 0.3123, 0.922, 0.0866], ["H", "2i", 0.2714, 0.6148, 0.3824], ["H", "2i", 0.3526, 0.26, 0.2421], ["H", "2i", 0.3729, 0.7935, 0.2497], ["H", "2i", 0.4585, 0.485, 0.4023], ["H", "2i", 0.4606, 0.3447, 0.6331], ["O", "2i", 0.1453, 0.6029, 0.6797], ["O", "2i", 0.2293, 0.3314, 0.9698], ["O", "2i", 0.2368, 0.1094, 0.012], ["N", "2i", 0.2006, 0.7963, 0.8549], ["Br", "2i", 0.3644, 0.9073, 0.6049]], "relaxed_in": "r²SCAN+rVV10", "starting_structure": "a measured one from the Crystallography Open Database"}, "values": {"filled_shells": {"C 2p": {"electrons_per_atom": 2.7, "centre_eV": -5.14, "lower_mark_eV": -9.4, "upper_mark_eV": -1.6}, "H 1s": {"electrons_per_atom": 0.7, "centre_eV": -5.4, "lower_mark_eV": -9.5, "upper_mark_eV": -3.2}, "O 2p": {"electrons_per_atom": 4.5, "centre_eV": -3.94, "lower_mark_eV": -8.3, "upper_mark_eV": -0.9}, "N 2p": {"electrons_per_atom": 3.8, "centre_eV": -6.18, "lower_mark_eV": -10.8, "upper_mark_eV": -1.0}, "Br 4p": {"electrons_per_atom": 5.1, "centre_eV": -2.09, "lower_mark_eV": -4.9, "upper_mark_eV": -1.4}}, "shares_within_0.3_eV_of_the_valence_band_top_percent": {"C 2p": 68, "O 2p": 17, "N 2p": 12, "Br 4p": 1, "the rest": 1}, "shares_within_0.3_eV_of_the_conduction_band_bottom_percent": {"C 2p": 69, "O 2p": 15, "Br 4p": 7, "H 1s": 3, "N 2p": 1, "the rest": 6}, "shares_of_the_highest_filled_state_percent": {"C 2p": 79, "O 2p": 17, "N 2p": 3, "the rest": 1}, "shares_of_the_lowest_empty_state_percent": {"C 2p": 67, "O 2p": 16, "Br 4p": 9, "H 1s": 2, "the rest": 6}}, "ground_state": {"method": "r²SCAN+rVV10", "program": "our DFT code", "energy_above_hull_meV_per_atom": 200, "magnetic_order": "none"}, "notes_on_the_results": {"notes": ["What a shell has below the lowest energy that is counted, as in the 2s bands of N, O and F, is left out, so its count can be short. That limit may run through a band here, so the marks and centres of N 2p may depend on it.", "The remaining notes are on the crystal's structure and ground state.", "Its volume ends 7% smaller than in the measured structure from which it began. The calculation leaves out thermal and zero-point expansion."]}, "run_times": {"this_property": ["Our DFT code, r²SCAN+rVV10 single point with density of states (66 atoms, 36 k-points, 315-point k-mesh for the density of states): 3.3 min on 16 vCPUs (Intel Xeon)."]}}